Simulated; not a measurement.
{"formula": "KTaO3", "space_group": "Pm-3m", "property": "relaxed structure and ground state", "method": {"name": "PBEsol", "program": "VASP 6.6.1", "in_general": "The crystal is relaxed with density functional theory in VASP, a plane-wave PAW code, using PBEsol, a GGA functional, with spin. DFT starts from a learned potential's guess (PET-MAD or PET-OMat) where that lies near the starting structure, and from the starting structure too where the guess goes far. A few collinear magnetic orders are tried wherever a moment survives, and the relaxation keeps the starting symmetry unless such an order lowers it. All this is at 0 K, for perfectly ordered crystals, without zero-point energy, spin–orbit coupling, a Hubbard U or long-range dispersion forces. VASP gives the energies, forces and stresses, and our own optimiser moves the atoms and the cell, with the stress corrected for the finite cutoff."}, "structure": {"cell": {"a": 3.987}, "sites": [["K", "1a", 0, 0, 0], ["Ta", "1b", 0.5, 0.5, 0.5], ["O", "3c", 0, 0.5, 0.5]], "relaxed_in": "PBEsol", "starting_structure": "a measured one from the Crystallography Open Database", "before_relaxation": {"space_group": "Pm-3m", "cell": {"a": 3.988}, "sites": [["K", "1a", 0, 0, 0], ["Ta", "1b", 0.5, 0.5, 0.5], ["O", "3c", 0, 0.5, 0.5]]}}, "values": {"volume_Å3_per_atom": 12.68, "density_g_per_cm3": 7.02, "formation_energy_eV_per_atom": -2.743, "band_gap_eV": 2.12, "least_direct_gap_eV": 2.74, "magnetic_order": "none"}, "measured": ["Measured at 298 K: a = 3.988 Å (Zhurova et al., Acta Crystallographica B, 2000; COD 2102087). The relaxed volume is 0.1% smaller."], "notes_on_the_results": {"notes": ["Relaxed KTaO₃: space group Pm-3m, 5 atoms in the primitive cell, 12.68 Å³ per atom, 7.02 g/cm³", "Neighbours: K has 12 O at 2.82 Å [KO₁₂ cuboctahedron]. Ta has 6 O at 1.99 Å [TaO₆ octahedron]. O has 2 Ta at 1.99 Å (180° apart) and 4 K at 2.82 Å. The shortest K–Ta distance is 3.45 Å, K–K 3.99 Å and Ta–Ta 3.99 Å.", "Formation energy: −2.743 eV per atom, from bcc K (space group Im-3m), bcc Ta (space group Im-3m) and O₂ molecules.", "Magnetism: no moments survive from a start with parallel spins.", "Band gap (PBEsol): 2.12 eV, indirect, from R to Γ. The least direct gap is 2.74 eV, at Γ."]}, "run_times": {"this_calculation": ["VASP, PBEsol single point, 2 runs (5 atoms): 9 s (5×5×5 k-mesh, spin-polarised, light settings) and 10 s (500 k-points) on 16 vCPUs.", "The learned potential PET-OMat, finite-difference Hessian to precondition DFT's relaxation (5 atoms): 10 s on 4 vCPUs (AMD EPYC).", "VASP, PBEsol relaxation (5 atoms, 5×5×5 k-mesh, 3 steps): 20 s on 16 vCPUs (AMD EPYC).", "VASP, PBEsol single point with band energies (5 atoms, 128 k-points, bands at 49 k-points): 16 s on 16 vCPUs (AMD EPYC).", "Together these used 15 vCPU-minutes."]}}